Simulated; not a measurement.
{"formula": "Fe2Mo3O8", "space_group": "P6_3mc", "property": "relaxed structure and ground state", "method": {"name": "BLYP", "program": "dft", "in_general": "The crystal is relaxed with density functional theory in a plane-wave PAW code, using BLYP, a GGA functional, with spin. DFT starts from a learned potential's guess (PET-MAD or PET-OMat) where that lies near the starting structure, and from the starting structure too where the guess goes far. A few collinear magnetic orders are tried wherever a moment survives, and the relaxation keeps the starting symmetry unless such an order lowers it. All this is at 0 K, for perfectly ordered crystals, without zero-point energy, spin–orbit coupling, a Hubbard U or long-range dispersion forces.", "caveats": ["The ground state's runs didn't search the filling of the open d or f shell, so a state of lower energy, perhaps with a gap, may have been missed."]}, "caution": "Some of these results are doubtful; see the notes after them.", "structure": {"cell": {"a": 5.883, "c": 10.062}, "sites": [["Fe", "2b", "1/3", "2/3", 0], ["Fe", "2b", "1/3", "2/3", 0.4246], ["Mo", "6c", 0.1452, 0.8548, 0.6962], ["O", "2a", 0, 0, 0.0559], ["O", "2b", "1/3", "2/3", 0.8009], ["O", "6c", 0.169, 0.831, 0.313], ["O", "6c", 0.4895, 0.5105, 0.5777]], "relaxed_in": "BLYP", "starting_structure": "a measured one from the Crystallography Open Database", "before_relaxation": {"space_group": "P6_3mc", "cell": {"a": 5.781, "c": 10.06}, "sites": [["Fe", "2b", "1/3", "2/3", 0], ["Fe", "2b", "1/3", "2/3", 0.4384], ["Mo", "6c", 0.146, 0.854, 0.7004], ["O", "2a", 0, 0, 0.0581], ["O", "2b", "1/3", "2/3", 0.8018], ["O", "6c", 0.1665, 0.8335, 0.3152], ["O", "6c", 0.4872, 0.5128, 0.5859]]}}, "values": {"volume_Å3_per_atom": 11.6, "density_g_per_cm3": 5.81, "formation_energy_eV_per_atom": -1.767, "band_gap_eV": 0.0, "magnetic_order": "antiferromagnetic", "net_spin_moment_μB_per_formula_unit": 0.0, "largest_atomic_spin_moment_μB": 3.33}, "measured": ["Measured at an unlisted temperature: a = 5.781 Å and c = 10.060 Å (Kanazawa and Sasaki, Acta Crystallographica C, 1986; COD 9007714). The relaxed volume is 3.6% larger. In the measured cell, the relaxed fractional coordinates put every atom within 0.10 Å of its measured place."], "notes_on_the_results": {"notes": ["Relaxed Fe₂Mo₃O₈: space group P6_3mc, 26 atoms in the primitive cell, 11.60 Å³ per atom, 5.81 g/cm³", "Neighbours: Fe1 has 4 O (3 at 1.97 and 1 at 2.00 Å) [FeO₄ tetrahedron, angles 105 to 113°]. Fe2 has 6 O (3 at 2.02 and 3 at 2.21 Å) [FeO₆ octahedron, angles 77 to 95°]. Mo has 6 O at 2.00 to 2.19 Å and 2 Mo at 2.56 Å [MoO₆ octahedron, angles 79 to 100°]. O1 has 3 Mo at 2.05 Å. O2 has 1 Fe at 2.00 Å and 3 Mo at 2.19 Å. O3 has 2 Mo at 2.00 Å and 1 Fe at 2.02 Å. O4 has 2 Fe at 1.97 and 2.21 Å and 2 Mo at 2.14 Å. The shortest Fe–Mo distance is 3.34 Å and Fe–Fe 3.48 Å.", "DFT ends in this structure both from the starting structure and from a learned potential's guess.", "Formation energy: −1.767 eV per atom, from ferromagnetic bcc Fe (space group Im-3m), bcc Mo (space group Im-3m) and O₂ molecules.", "Magnetism: antiferromagnetic, with no net moment. Spins are opposed in all of the Fe1–Fe2 pairs at 3.48 Å and in none at 4.27 Å. The spins form alternating (100) layers, 1.7 to 3.4 Å apart. The moments within atomic spheres, whose radii are about 0.4 of each atom's shortest bond and so grow with it, are Fe1 ±3.27, Fe2 ±3.33, Mo ±0.06, O2 ±0.06, O3 ±0.04, O4 ±0.05 μB.", "This is the lowest state found from 18 collinear starts. On the structure relaxed from parallel spins, rougher runs with fewer k-points give the states these energies in meV per Fe, by the share of pairs that are opposed: parallel, 0; this order (all of Fe1–Fe2 at 3.47 Å, none at 4.32 Å and all of Fe1–Fe1 at 6.09 Å), +1.5; half of Fe1–Fe2 at 3.47 Å, half at 4.32 Å and none of Fe1–Fe1 at 6.09 Å, +2.6. With each relaxed and with the full k-points, this state lies 6.0 meV per Fe below parallel spins. The list leaves out further states, from +3.9 up.", "The Fe ions lie on a symmetry axis with their d level partly filled. Uniform strains that split it led to no clearly lower state, but no run started from a Jahn–Teller distortion that alternates from ion to ion. So BLYP could have missed a gap that needs such a distortion, or an order of the orbitals or charges.", "Band gap (BLYP): none, or under 0.05 eV, as the valence and conduction bands touch or nearly do. The density of states at the Fermi level, averaged over about 0.1 eV, is 0.93 per eV per atom."]}, "run_times": {"this_calculation": ["BLYP single point (26 atoms, 48 k-points, spin-polarised): 3.8 min on 4 vCPUs (AMD EPYC).", "BLYP relaxation, 6 runs (26 atoms, spin-polarised): from 16 s (196 k-points, 2 steps) to 2.2 min (144 k-points, 12 steps) on 16 vCPUs, summing to 4.3 min.", "BLYP single point, 17 runs (26 atoms): from 14 s (75 k-points, light settings) to 65 s (75 k-points, spin-polarised, light settings) on 4 vCPUs, summing to 7.6 min.", "BLYP single point, 11 runs (spin-polarised): from 12 s (26 atoms, 75 k-points, light settings) to 2.8 min (104 atoms, 36 k-points, light settings) on 16 vCPUs, summing to 9.4 min.", "BLYP single point with band energies (26 atoms, 405 k-points, bands at 125 k-points, spin-polarised): 88 s on 16 vCPUs (AMD EPYC).", "Together these used 4.8 vCPU-hours."]}}